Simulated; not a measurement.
{"title": "SiH₃CH₃(g) → SiH₂CH₃* + H*, at the two atoms of one dimer (bare Si and bare Si) on Si(001)-2×1, with one C atom in the nearest like top site that isn't bonded to the site", "sort": "dissociative adsorption", "process": "epitaxy on Si from the vapour, or its doping, pretreatment or contamination", "equation": "SiH₃CH₃(g) → SiH₂CH₃* + H*", "surface": "Si(001)-2×1, with one C atom in the nearest like top site that isn't bonded to the site: rows of dimers, eight to a cell. It is clean. The site is the two atoms of one dimer (Si and Si), which are bare. In the equation, * marks a group on the surface.", "molecules": ["methylsilane"], "series": [{"series": "dissociative adsorption, as a guest atom changes (reaction: SiH₃CH₃(g) → SiH₂CH₃* + H*; crystal: Si; face: (001)-2×1; cover of the other sites: none; at the two atoms of one dimer (bare Si and bare Si))", "what_changes": "a guest atom", "here": "with one C atom in the nearest like top site that isn't bonded to the site"}, {"series": "dissociative adsorption, as the reaction changes (crystal: Si; face: (001)-2×1; cover of the other sites: none; a guest atom: with one C atom in the nearest like top site that isn't bonded to the site; at the two atoms of one dimer (bare Si and bare Si))", "what_changes": "the reaction", "here": "SiH₃CH₃(g) → SiH₂CH₃* + H*"}], "method": {"slab": "The slab has 7 atomic layers, and was built at the bulk's r²SCAN+rVV10 lattice constants. Its lowest two layers are held, as is the underside's ending of H. The top's reconstruction and cover were chosen, and weren't tested against others. For this record DFT relaxed all but the 64 held atoms of the slab's 144 (Si₁₁₁CH₃₂), in a periodic cell of 15.37 by 15.37 Å at 90° (2.36 nm²) that is 25 Å high.", "dft": "Plane-wave PAW DFT in our DFT code, with a cutoff of 510 eV (around which the plane waves fade out), the single k-point (0.25, 0.25), Gaussian smearing of 0.02 eV and a dipole correction. Each gas is one molecule in a box, at the same cutoff. Structures were converged on r²SCAN+rVV10's own forces, to 0.03 eV/Å unless a doubt says otherwise, by our optimiser, in which a learned potential only chooses the next point. Each energy is then a single point with a search for lower electronic states, magnetic ones included. The values in HSE06-D3(BJ), rev-vdW-DF2 and RPBE are such single points on r²SCAN+rVV10's structures, and not those methods' own minima or saddles. RPBE has no dispersion term, so can put a state that dispersion binds, as it does a large adsorbed molecule, far too high.", "search": "Paths were searched with the potential PET-MAD (PET-MAD-S 1.6, learned from r²SCAN without spin), with D3(BJ) added. From 2 choices of reacting atoms it relaxed 218 poses with the bonds half made, tried to climb from 33 of them to saddles, and drove the bonds from 20 other starts, and found 15 paths, repeats included. Some of those tries were on this slab with its other bare atoms of group IV capped by H, since the potential can let them catch the fragments. A saddle from there was only a first guess on the bare slab. 3 of the lowest paths were then tried in DFT. The record gives one that runs downhill from the gas if there is one, and otherwise the lowest, preferring those without side reactions. Each saddle has a negative curvature in DFT, and was followed down on both sides. A lower path, or another reaction altogether, may exist. Any barrier between the gas and the path's start wasn't searched for in DFT.", "zero_point_terms": "They are harmonic, from the vibrations of 14 atoms at and around the reacting bonds, with all the others held. Each is for r²SCAN+rVV10's own states, and needn't suit a method whose value is between others.", "warnings": "The optimiser's points go through the program's interface for dynamics, which can warn of a trajectory's energy whenever the search jumps to an unrelated structure. A real change of electronic state at a given structure shows against its single point, and is then listed as a doubt."}, "known_errors": ["This sort of step missed our check against measurements. Against 3 measured activation energies of hydrides' and HCl's sticking on Si(001) and Ge(001), with zero-point terms added and the lowest of our mechanisms for each, r²SCAN+rVV10 was off by 0.33 eV on average (98% of their mean size), and too low in each. On the same structures the error was 0.26 eV (77%) in HSE06-D3(BJ), 0.21 eV (62%) in rev-vdW-DF2, 0.19 eV (57%) in RPBE. An apparent activation energy of sticking is only a rough measure of the saddle's energy from the gas.", "In 94 random steps of this kind, a second search with two to four times the tries found a path more than 0.1 eV lower, or one with no barrier, in 6, where barriers averaged 1.0 eV. Six slower ones hadn't ended, and neither search can find a mechanism that wasn't among its routes.", "On our structures, mostly of non-metals, VASP's single points repeated 133 of r²SCAN+rVV10's barriers to 0.008 eV on average (1% of their mean size), and 159 reaction energies to 0.012 eV (1%). A finer k-mesh moved such values by under 0.01 eV on average (under 1%), and by 0.17 eV at most.", "Energies are electronic ones, extrapolated to no smearing, with no zero-point, thermal or entropy terms and no spin–orbit coupling. They hold for this slab and coverage, and the slab's size wasn't varied for this case."], "reacting_bonds": {"site_and_mechanism": "SiH₂CH₃ goes to a surface Si atom and H to the other", "bonds_to_form": ["Si145–Si12", "H150–Si11"], "bonds_to_break": ["Si145–H150"]}, "outcome": "One saddle was found on the path.", "values": [{"quantity": "barrier", "definition": "The energy of the saddle less that of the path's start.", "eV": {"r²SCAN+rVV10": 0.23, "HSE06-D3(BJ)": 0.25, "rev-vdW-DF2": 0.29, "RPBE": 0.27}, "agreement": "The slab's 3 methods with dispersion span 0.06 eV, or 26% of r²SCAN+rVV10's value.", "zero_point_term_to_add_eV": {"r²SCAN+rVV10": -0.01}}, {"quantity": "saddle's energy from the gas", "definition": "The energy of the saddle less that of the reactants apart. It's negative where the saddle lies below the gas's level.", "eV": {"r²SCAN+rVV10": -0.34, "HSE06-D3(BJ)": -0.41, "rev-vdW-DF2": -0.21, "RPBE": 0.22}, "agreement": "The slab's 3 methods with dispersion agree on the sign, and span 0.20 eV, or 59% of r²SCAN+rVV10's value. RPBE, without dispersion, has the opposite sign to r²SCAN+rVV10.", "zero_point_term_to_add_eV": {"r²SCAN+rVV10": 0.01}}, {"quantity": "reverse barrier", "definition": "The energy of the saddle less that of the path's end.", "eV": {"r²SCAN+rVV10": 2.02, "HSE06-D3(BJ)": 2.02, "rev-vdW-DF2": 1.93, "RPBE": 1.93}, "agreement": "The slab's 3 methods with dispersion span 0.09 eV, or 4% of r²SCAN+rVV10's value.", "zero_point_term_to_add_eV": {"r²SCAN+rVV10": -0.03}}, {"quantity": "adsorption energy", "definition": "The energy of the path's start less that of the reactants apart. It's negative where the gas binds, before it reacts. Only places near the reacting sites were searched.", "eV": {"r²SCAN+rVV10": -0.58, "HSE06-D3(BJ)": -0.65, "rev-vdW-DF2": -0.51, "RPBE": -0.05}, "agreement": "The slab's 3 methods with dispersion agree on the sign, and span 0.14 eV, or 24% of r²SCAN+rVV10's value. RPBE, without dispersion, has the same sign as r²SCAN+rVV10.", "zero_point_term_to_add_eV": {"r²SCAN+rVV10": 0.03}}, {"quantity": "reaction energy", "definition": "The energy of the path's end less that of the reactants apart. It's negative where the step releases energy. The product is the minimum in which this path ends, and may not be the lowest.", "eV": {"r²SCAN+rVV10": -2.37, "HSE06-D3(BJ)": -2.43, "rev-vdW-DF2": -2.14, "RPBE": -1.71}, "agreement": "The slab's 3 methods with dispersion agree on the sign, and span 0.29 eV, or 12% of r²SCAN+rVV10's value. RPBE, without dispersion, has the same sign as r²SCAN+rVV10.", "zero_point_term_to_add_eV": {"r²SCAN+rVV10": 0.05}}], "rate_constants": {"about": "log₁₀ of rates in s⁻¹ over one saddle at one site, by harmonic transition-state theory. Each takes its method's energies, and r²SCAN+rVV10's quantum vibrations of the atoms that the zero-point terms cover, with those under 50 cm⁻¹ raised to that. The spread is that of the methods with dispersion. It isn't the whole error, since tunnelling, other paths, anharmonic motion and the other atoms' entropy are left out. None is given where a barrier is too low for the theory, or from a molecule that the method binds by under 3kT. They haven't been checked against measurements, and aren't rates of growth or etching.", "tables": [{"of": "From the gas over the saddle. It's for a free site and an ideal gas at 1 Torr, and holds while adsorbed molecules mostly desorb again. None is given where they would mostly fill the site.", "rates": [{"celsius": 400, "log10_per_second": {"r²SCAN+rVV10": 3.8, "HSE06-D3(BJ)": 4.2, "rev-vdW-DF2": 2.8, "RPBE": -0.4}, "spread_in_decades": 1.4}, {"celsius": 600, "log10_per_second": {"r²SCAN+rVV10": 3.4, "HSE06-D3(BJ)": 3.7, "rev-vdW-DF2": 2.6, "RPBE": 0.1}, "spread_in_decades": 1.1}, {"celsius": 800, "log10_per_second": {"r²SCAN+rVV10": 3.1, "HSE06-D3(BJ)": 3.4, "rev-vdW-DF2": 2.5, "RPBE": 0.5}, "spread_in_decades": 0.9}, {"celsius": 1000, "log10_per_second": {"r²SCAN+rVV10": 3.0, "HSE06-D3(BJ)": 3.3, "rev-vdW-DF2": 2.5, "RPBE": 0.8}, "spread_in_decades": 0.8}]}, {"of": "From the path's start over the saddle. The molecule can desorb instead, so this doesn't rank gases by how readily they react.", "rates": [{"celsius": 400, "log10_per_second": {"r²SCAN+rVV10": 10.5, "HSE06-D3(BJ)": 10.4, "rev-vdW-DF2": 10.0, "RPBE": null}, "spread_in_decades": 0.5}, {"celsius": 600, "log10_per_second": {"r²SCAN+rVV10": 10.9, "HSE06-D3(BJ)": 10.8, "rev-vdW-DF2": 10.5, "RPBE": null}, "spread_in_decades": 0.4}, {"celsius": 800, "log10_per_second": {"r²SCAN+rVV10": 11.1, "HSE06-D3(BJ)": 11.0, "rev-vdW-DF2": 10.8, "RPBE": null}, "spread_in_decades": 0.3}, {"celsius": 1000, "log10_per_second": {"r²SCAN+rVV10": 11.3, "HSE06-D3(BJ)": 11.2, "rev-vdW-DF2": 11.0, "RPBE": null}, "spread_in_decades": 0.3}]}, {"of": "Backwards from the path's end over the saddle.", "rates": [{"celsius": 400, "log10_per_second": {"r²SCAN+rVV10": -2.4, "HSE06-D3(BJ)": -2.4, "rev-vdW-DF2": -1.6, "RPBE": -1.7}, "spread_in_decades": 0.8}, {"celsius": 600, "log10_per_second": {"r²SCAN+rVV10": 1.1, "HSE06-D3(BJ)": 1.1, "rev-vdW-DF2": 1.6, "RPBE": 1.6}, "spread_in_decades": 0.5}, {"celsius": 800, "log10_per_second": {"r²SCAN+rVV10": 3.2, "HSE06-D3(BJ)": 3.2, "rev-vdW-DF2": 3.7, "RPBE": 3.7}, "spread_in_decades": 0.5}, {"celsius": 1000, "log10_per_second": {"r²SCAN+rVV10": 4.7, "HSE06-D3(BJ)": 4.7, "rev-vdW-DF2": 5.1, "RPBE": 5.1}, "spread_in_decades": 0.4}]}]}, "notes": ["HSE06-D3(BJ)'s values are less sure, since the program warned of the surface before the step, the path's start, the saddle and the path's end (dispersion reference change)."], "states": {"about": "All of these are r²SCAN+rVV10's, unless a key names another method. An atom's number is its place in the cell, and a bonded neighbour is any atom within about 1.3 times the sum of the covalent radii, which at a saddle can be a mere contact. Energies count from the surface before the step, with any arriving gas far away. An imaginary wavenumber is from DFT's curvature along a direction that the optimiser's model gave, so its size is a lower limit. Stiff vibrations are the harmonic ones above 1300 cm⁻¹, of the atoms around the reacting bonds alone. Bader's charges are left out where their basins were doubtful, and on a slab with covalent bonds between like atoms, where their signs can mislead. Löwdin's are on another scale, and are too positive by the electrons that their orbitals miss, as their mean shows. A slab's gap and edges are those of the whole thin slab at its k-points, surface states and underside included, so they aren't the material's own. Those points omit Γ, so they can overstate even the slab's gap, and serve only to compare states. Where a molecule has no bound empty level, its LUMO is a state of its box. The dipole is the whole cell's, and is positive where its positive end is on top.", "in_order": [{"state": "the surface before the step", "is": "a minimum", "bonded_neighbours_Å": {"Si11": "Si12 2.33, Si27 2.38, Si23 2.38", "Si12": "Si11 2.33, Si24 2.37, Si28 2.39"}, "loewdin_charges_e": {"Si11": 0.22, "Si12": -0.13, "mean of all atoms": 0.04}, "gap_eV": {"r²SCAN+rVV10": 0.55, "HSE06-D3(BJ)": 0.94}, "band_edges_from_the_vacuum_eV": {"r²SCAN+rVV10": {"highest_filled": -5.27, "lowest_empty": -4.72}, "HSE06-D3(BJ)": {"highest_filled": -5.44, "lowest_empty": -4.5}}, "dipole_e_Å": -0.26}, {"state": "the arriving gas", "is": "a molecule of SiCH₆", "lengths_Å": {"Si145–H150": 1.48}, "stiff_vibrations_per_cm": [1457, 1458, 2216, 2217, 2221, 3039, 3117, 3118], "bonded_neighbours_Å": {"Si145": "H152 1.48, H151 1.48, H150 1.48, C146 1.87", "H150": "Si145 1.48"}, "loewdin_charges_e": {"Si145": 0.74, "H150": -0.1, "mean of all atoms": 0.04}, "homo_lumo_gap_eV": {"r²SCAN+rVV10": 8.06, "HSE06-D3(BJ)": 8.33}}, {"state": "the path's start", "is": "a minimum", "energy_eV": -0.58, "lengths_Å": {"Si145–Si12": 3.75, "H150–Si11": 1.75, "Si145–H150": 1.57}, "stiff_vibrations_per_cm": [1436, 1447, 1833, 2230, 2274, 3023, 3107, 3117], "bonded_neighbours_Å": {"Si11": "H150 1.75, Si12 2.39, Si27 2.39, Si23 2.41", "Si12": "Si24 2.38, Si11 2.39, Si28 2.39", "Si145": "H152 1.48, H151 1.48, H150 1.57, C146 1.85", "H150": "Si145 1.57, Si11 1.75"}, "loewdin_charges_e": {"Si11": 0.22, "Si12": -0.21, "Si145": 0.86, "H150": -0.1, "mean of all atoms": 0.04}, "gap_eV": {"r²SCAN+rVV10": 0.6, "HSE06-D3(BJ)": 0.98}, "dipole_e_Å": 0.26}, {"state": "the saddle", "is": "a saddle", "energy_eV": -0.34, "lengths_Å": {"Si145–Si12": 2.84, "H150–Si11": 1.59, "Si145–H150": 1.74}, "angles_deg": {"H150–Si145–Si12": 80, "Si145–H150–Si11": 116}, "imaginary_wavenumber_per_cm": 159, "stiff_vibrations_per_cm": [1437, 1452, 1763, 2130, 2217, 3025, 3096, 3135], "bonded_neighbours_Å": {"Si11": "H150 1.59, Si12 2.39, Si27 2.40, Si23 2.42, Si145 2.83", "Si12": "Si24 2.37, Si28 2.38, Si11 2.39, Si145 2.84", "Si145": "H152 1.48, H151 1.50, H150 1.74, C146 1.86, Si11 2.83, Si12 2.84", "H150": "Si11 1.59, Si145 1.74"}, "loewdin_charges_e": {"Si11": 0.19, "Si12": -0.19, "Si145": 0.82, "H150": -0.05, "mean of all atoms": 0.04}, "gap_eV": {"r²SCAN+rVV10": 0.61, "HSE06-D3(BJ)": 0.99}, "dipole_e_Å": 0.1}, {"state": "the path's end", "is": "a minimum", "energy_eV": -2.37, "lengths_Å": {"Si145–Si12": 2.34, "H150–Si11": 1.49, "Si145–H150": 4.08}, "stiff_vibrations_per_cm": [1449, 1452, 2152, 2164, 2197, 3030, 3104, 3112], "bonded_neighbours_Å": {"Si11": "H150 1.49, Si12 2.40, Si27 2.41, Si23 2.42", "Si12": "Si145 2.34, Si24 2.35, Si28 2.36, Si11 2.40", "Si145": "H151 1.49, H152 1.49, C146 1.87, Si12 2.34", "H150": "Si11 1.49"}, "loewdin_charges_e": {"Si11": 0.14, "Si12": 0.01, "Si145": 0.62, "H150": -0.04, "mean of all atoms": 0.04}, "gap_eV": {"r²SCAN+rVV10": 0.63, "HSE06-D3(BJ)": 1.01}, "dipole_e_Å": -0.04}]}, "structures": {"about": "Positions in Å of the reacting groups and the atoms that hold them, with the vacuum along +z. The slab is periodic in its plane, so two bonded atoms may be printed a cell apart. The minima and saddles are r²SCAN+rVV10's.", "the path's start": "Si11 8.60 7.59 14.72; Si12 10.92 7.68 15.31; Si23 7.89 5.51 13.74; Si24 11.35 5.90 13.80; Si27 7.81 9.65 13.79; Si28 11.41 9.49 13.81; Si145 8.06 7.40 17.72; C146 8.82 5.71 17.85; H147 8.83 5.40 18.90; H148 8.24 4.98 17.28; H149 9.84 5.72 17.48; H150 7.72 7.72 16.23; H151 6.69 7.46 18.29; H152 8.90 8.52 18.17", "the saddle": "Si11 8.53 7.60 14.77; Si12 10.88 7.68 15.20; Si23 7.89 5.50 13.74; Si24 11.36 5.85 13.77; Si27 7.81 9.67 13.79; Si28 11.42 9.53 13.80; Si145 9.23 7.70 17.51; C146 9.87 6.01 17.96; H147 9.66 5.82 19.01; H148 9.35 5.25 17.37; H149 10.94 5.92 17.77; H150 8.01 7.65 16.27; H151 7.96 7.87 18.28; H152 9.99 8.93 17.81", "the path's end": "Si11 8.37 7.58 15.00; Si12 10.77 7.68 15.03; Si23 7.89 5.55 13.77; Si24 11.37 5.82 13.72; Si27 7.81 9.60 13.82; Si28 11.42 9.57 13.76; Si145 11.88 7.57 17.08; C146 11.65 5.90 17.89; H147 12.17 5.86 18.85; H148 10.59 5.70 18.07; H149 12.05 5.10 17.26; H150 7.86 7.59 16.40; H151 11.41 8.67 17.96; H152 13.33 7.80 16.79"}, "run_times": ["relaxations with the learned potential PET-MAD and D3(BJ) (144 atoms): 85 s on 8 vCPUs (AMD EPYC).", "r²SCAN+rVV10 relaxation in our DFT code, with the learned potential PET-MAD choosing the steps, 6 runs (144 to 152 atoms): 62 to 94 s each on 16 vCPUs (AMD EPYC).", "r²SCAN+rVV10 single point in our DFT code, with a search for lower electronic states, 9 runs (144 to 152 atoms): 106 to 179 s each on 16 vCPUs (AMD EPYC).", "search for the step's paths with the learned potential PET-MAD and D3(BJ), 2 runs (152 to 166 atoms): 1,783 to 3,171 s each on 16 vCPUs (Intel Xeon).", "r²SCAN+rVV10 relaxation of a molecule in our DFT code, with the learned potential PET-MAD choosing the steps (8 atoms): 19 s on 8 vCPUs (AMD EPYC).", "r²SCAN+rVV10 single point of a molecule in our DFT code, with a search for lower electronic states (8 atoms): 18 s on 8 vCPUs (AMD EPYC).", "r²SCAN+rVV10 search for saddles and their ends in our DFT code, with the learned potential PET-MAD choosing the steps (152 atoms): 1,158 s on 16 vCPUs (AMD EPYC).", "rev-vdW-DF2 single point of a molecule in our DFT code, with a search for lower electronic states (8 atoms): 14 s on 8 vCPUs (AMD EPYC).", "RPBE single point of a molecule in our DFT code, with a search for lower electronic states (8 atoms): 9 s on 8 vCPUs (AMD EPYC).", "HSE06-D3(BJ) single point of a molecule in our DFT code, with a search for lower electronic states (8 atoms): 14 s on 8 vCPUs (AMD EPYC).", "rev-vdW-DF2 single point in our DFT code, with a search for lower electronic states (144 atoms): 53 s on 16 vCPUs (AMD EPYC).", "RPBE single point in our DFT code, with a search for lower electronic states (144 atoms): 41 s on 16 vCPUs (AMD EPYC).", "HSE06-D3(BJ) single point in our DFT code, with a search for lower electronic states (144 atoms): 24 s on one H200.", "rev-vdW-DF2 single points on 3 structures in our DFT code, with a search for lower electronic states (152 atoms): 180 s on 16 vCPUs (AMD EPYC).", "RPBE single points on 3 structures in our DFT code, with a search for lower electronic states (152 atoms): 134 s on 16 vCPUs (AMD EPYC).", "HSE06-D3(BJ) single points on 3 structures in our DFT code, with a search for lower electronic states (152 atoms): 75 s on one H200.", "r²SCAN+rVV10 force constants by finite differences in our DFT code, 4 runs (144 to 152 atoms): 328 to 795 s each on 16 vCPUs (AMD EPYC).", "r²SCAN+rVV10 force constants by finite differences in our DFT code (8 atoms): 98 s on 8 vCPUs (AMD EPYC)."]}